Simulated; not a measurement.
{"formula": "MgTaRu2", "space_group": "Fm-3m", "property": "Mössbauer parameters", "of": {"nucleus": "99Ru"}, "method": {"name": "r²SCAN", "program": "dft", "known_error": "In our tests its isomer shifts missed 11 measured ones by 0.06 mm/s on average, of a range of 1.9."}, "notes": ["The parameters are for atoms at rest. Velocities are for the γ ray of 89.4 keV.", "The isomer shift is against Ru metal, from the density at the nucleus by a straight line that is fitted to the measured shifts of 11 sites. Four of those are complex ions, which we calculated in salts of our own choice.", "The values leave out spin–orbit coupling."], "structure": {"cell": {"a": 6.22}, "sites": [["Mg", "4a", 0, 0, 0], ["Ta", "4b", 0.5, 0.5, 0.5], ["Ru", "8c", 0.25, 0.25, 0.25]], "relaxed_in": "r²SCAN", "starting_structure": "a calculated one from the Materials Project"}, "values": {"sites": {"Ru": {"isomer_shift_mm_per_s": -0.17, "quadrupole_coupling_mm_per_s": 0}}}, "ground_state": {"method": "r²SCAN", "program": "dft", "energy_above_hull_meV_per_atom": 11, "magnetic_order": "none"}, "notes_on_the_results": {"notes": ["By Löwdin's projections, Ru's d orbitals hold 7.61 electrons. These counts move charge from anions to cations, so they compare only between sites with like neighbours, and to about 0.03 electron.", "The remaining notes are on the crystal's structure and ground state.", "The crystal lies 11 meV per atom above another structure of this formula, one from OQMD in space group P4/mmm."]}, "run_times": {"this_property": ["r²SCAN single point with electric field gradients, 2 runs (4 atoms): 13 s (19×19×19 k-mesh) and 23 s (26×26×26 k-mesh) on 4 vCPUs (AMD EPYC).", "r²SCAN single point (4 atoms, 15×15×15 k-mesh): 9 s on 4 vCPUs (AMD EPYC).", "Together these used 3.0 vCPU-minutes."]}}